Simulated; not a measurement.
{"formula": "Ba3InSe4Br", "space_group": "I4/mcm", "property": "point defect", "of": {"defect": "In vacancy"}, "method": {"name": "HSE06 supercell at one k-point, with the atoms held where r²SCAN+rVV10 left them after a search in PBEsol, and corrected for its size", "program": "VASP 6.6.1, with our DFT code for the band gap and the permittivities, and pydefect 0.10.1 for the correction"}, "notes": ["Charges from +3 to −3 were calculated, in a supercell of 54 atoms whose images lie 9.7 Å apart. There, at one mean-value k-point, away from Γ, VASP relaxed 38 defect structures with PBEsol, and then, with r²SCAN+rVV10, the best at each charge that the defect held. A relaxation stops, often at its first step in the second functional, once it is predicted to gain under 4 meV more in the first or 8 meV in the second, and that gain is counted. One that runs out of steps may have up to 50 meV left. The size correction (after Kumagai and Oba) uses a static permittivity of 16 to 20 by axis.", "At a charge of −1 or above, the vacancy's holes can bond the anions around it in many ways. So further starting structures brought those anions together, or moved one towards the empty site. The most promising new structures, if any, were also relaxed in r²SCAN+rVV10, and count where it finds them clearly lower. A still lower one isn't ruled out.", "The remaining notes are on the crystal's structure and ground state.", "The gap in r²SCAN+rVV10 is typically 20 to 30% too narrow, by our tests."], "caution": "Some of these results are doubtful; see the notes after them.", "structure": {"cell": {"a": 8.663, "c": 14.992}, "sites": [["Ba", "4a", 0, 0, 0.25], ["Ba", "8h", 0.1506, 0.6506, 0], ["In", "4b", 0, 0.5, 0.25], ["Se", "16l", 0.1614, 0.6614, 0.3578], ["Br", "4c", 0, 0, 0]], "relaxed_in": "r²SCAN+rVV10", "starting_structure": "a calculated one from the Open Quantum Materials Database"}, "values": {"host_band_gap_eV": 3.15, "stable_charges": [3, 1, -1, -3], "transition_levels": [{"charges": "+3/+1", "above_valence_band_eV": 0.59, "below_conduction_band_eV": 2.56}, {"charges": "+1/-1", "above_valence_band_eV": 1.29, "below_conduction_band_eV": 1.86}, {"charges": "-1/-3", "above_valence_band_eV": 1.65, "below_conduction_band_eV": 1.5}]}, "ground_state": {"method": "r²SCAN+rVV10", "program": "our DFT code", "energy_above_hull_meV_per_atom": 0, "magnetic_order": "none"}, "notes_on_the_results": {"notes": ["VASP then ran HSE06 on seven of the defect's structures and on the perfect cell, with the atoms held. Those are the states that were stable in r²SCAN or might become so, and the hybrid hasn't tested any other charge. The valence-band top is the perfect cell's highest level, moved by r²SCAN's step from its k-point to the true top, and the gap of 3.1 eV is HSE06's by our DFT code.", "As the Fermi level rises through the gap, the defect's charge goes from +3 to +1, then −1, then −3. (+3/+1) lies 0.59 eV above the valence-band top and 2.56 eV below the conduction-band bottom. It takes more than one electron at once (negative U), and there the charge +2 lies 0.18 eV higher. (+1/−1) lies 1.29 eV above the valence-band top and 1.86 eV below the conduction-band bottom. It takes more than one electron at once (negative U), and there the charge 0 lies 0.32 eV higher. (−1/−3) lies 1.65 eV above the valence-band top and 1.50 eV below the conduction-band bottom. It takes more than one electron at once (negative U), and there the charge −2 lies 0.25 eV higher.", "Counting from the valence-band top, the study from r²SCAN+rVV10's energies, in the same gap, has (+3/+1) at 0.53 eV; (+1/−1) at 1.20 eV; (−1/−3) at 1.55 eV.", "At a charge of −3, its 4 nearest Se (at first 2.55 Å away) move about 0.05 Å outwards. At a charge of −1, its 4 nearest Se (at first 2.55 Å away) move by up to 0.1 Å outwards and 0.6 Å inwards, and two Se have formed a bond of 2.40 Å. At a charge of +1, its 4 nearest Se (at first 2.55 Å away) move by 0.4 to 0.7 Å inwards, and 4 atoms have between them formed 2 Se–Se bonds of 2.40 Å. At a charge of +3, one Se atom nearby moves 2.6 Å, into the empty site, and then has 3 Se at 2.34 to 2.37 Å.", "At a charge of +3 it has in effect become Se on In's site beside a vacancy of Se. No barrier to that change was calculated, so a plain vacancy may persist, with other levels. Only the nearest neighbours are listed, so longer bonds may be left out.", "HSE06 often makes so wide a gap too narrow, by a few tenths of an eV or, in the widest, by over 2 eV, so levels may lie further from one edge or both than is given, and one just inside the true gap may be missed."], "on_the_method": {"known_error": "This sort of defect wasn't checked systematically, but donors' levels deeper than 0.1 eV were 0.3 eV from measured ones on average, and anion vacancies' 0.5 eV."}}, "run_times": {"this_property": ["Our DFT code, r²SCAN single point, 2 runs (18 atoms): 13 s (16 k-points) and 21 s (75 k-points) on 4 vCPUs (AMD EPYC).", "Our DFT code, r²SCAN single point with band energies (18 atoms, 16 k-points, bands at 37 k-points): 15 s on 16 vCPUs (AMD EPYC).", "Our DFT code, r²SCAN single point with band energies, 2 runs (18 atoms, 16 k-points): 19 s (bands at 6 k-points) and 26 s (bands at 13 k-points) on 4 vCPUs (AMD EPYC).", "Our DFT code, HSE06 single point with band energies (18 atoms, 16 k-points, bands at 2 k-points): 2.0 min on 16 vCPUs (Intel Xeon).", "Our DFT code, r²SCAN single point with band energies (18 atoms, 32 k-points, bands at 4 k-points): 9 s on 4 vCPUs (AMD EPYC).", "Our DFT code, r²SCAN DFPT Γ-point phonons, permittivity and Born charges with their ground state (18 atoms, 32 k-points, further k-points of its own for the field's response): 92 s on 16 vCPUs (Intel Xeon).", "pydefect, finite-size charge corrections, 51 runs: 2 to 3 s each on 4 vCPUs, summing to 2.0 min.", "Its runs, timed or not, include those on the perfect crystal, and the semilocal search for the defect's structures."]}}